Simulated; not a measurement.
{"formula": "CuZn2InSe4", "space_group": "I-42m", "property": "dielectric response", "method": {"name": "r²SCAN perturbation theory, at 0 K", "program": "dft", "known_error": "In our tests against measurements, in r²SCAN, electronic permittivities over 5, in transition metals' compounds, were typically 16% too high (12 crystals), and static ones under 20 in those compounds were 13% off (10, mostly measured at room temperature)."}, "notes": ["In our tests on crystals that have gaps under 1.5 eV and no Pb or Bi, the electronic permittivity was up to 40% off.", "Our six compounds of Cu had electronic permittivities 15 to 38% too high.", "The indices and the reflectance, at normal incidence, hold well below the gap and above the vibrations, and the polarisability is by Clausius and Mossotti's relation. A single permittivity is a mean over directions, and the single index and the reflectance follow from the mean electronic permittivity. The principal indices are listed lowest first, and the birefringence is their spread.", "Tensors have x along a and y in the plane of a and b, and a Born tensor is that of the atom at its site's listed position, with a row for each direction of the field.", "The listed frequencies are harmonic, at Γ and transverse, with each degenerate set given once. Stability away from Γ wasn't calculated.", "The static permittivity is for a cell that keeps its shape, so it leaves out any part from a piezoelectric strain.", "The remaining notes are on the crystal's structure and ground state.", "r²SCAN puts Cu's and Ag's filled d levels too high, so such a compound's gap is typically 0.6 to 1.1 eV too narrow, and can close."], "caution": "Some of these results are doubtful; see the notes after them.", "structure": {"cell": {"a": 5.734, "c": 11.498}, "sites": [["Cu", "2a", 0, 0, 0], ["Zn", "4d", 0, 0.5, 0.25], ["In", "2b", 0, 0, 0.5], ["Se", "8i", 0.2356, 0.2356, 0.1284]], "relaxed_in": "r²SCAN", "starting_structure": "a calculated one from the Materials Project"}, "values": {"static_permittivity": 11.1, "electronic_permittivity": 8.13, "ionic_permittivity": 2.97, "refractive_index": 2.85, "principal_refractive_indices": [2.82, 2.867, 2.867], "birefringence": 0.047, "reflectance_below_the_gap": 0.231, "electronic_polarisability_Å3_per_formula_unit": 31.8, "static_permittivity_tensor": [[11.0, 0, 0], [0, 11.0, 0], [0, 0, 11.2]], "electronic_permittivity_tensor": [[8.22, 0, 0], [0, 8.22, 0], [0, 0, 7.95]], "born_charges_e": [{"site": "Cu", "mean": 0.95, "tensor": [[0.91, 0, 0], [0, 0.91, 0], [0, 0, 1.03]]}, {"site": "Zn", "mean": 2.09, "tensor": [[2.1, -0.22, 0], [0.22, 2.1, 0], [0, 0, 2.08]]}, {"site": "In", "mean": 2.83, "tensor": [[2.78, 0, 0], [0, 2.78, 0], [0, 0, 2.94]]}, {"site": "Se", "mean": -1.99, "tensor": [[-1.97, 0.18, 0.37], [0.18, -1.97, 0.37], [0.23, 0.23, -2.03]]}], "infrared_active_frequencies_cm-1": [65, 76, 82, 154, 166, 195, 198, 203, 210, 220], "permittivity_that_each_adds": [0.0, 0.11, 0.0, 0.06, 0.13, 1.26, 0.78, 0.4, 0.16, 0.06], "other_optical_frequencies_cm-1": [81, 175, 176, 192, 211], "highest_polar_longitudinal_frequency_cm-1": 234}, "ground_state": {"method": "r²SCAN", "program": "dft", "energy_above_hull_meV_per_atom": 5, "magnetic_order": "none"}, "notes_on_the_results": {"notes": ["The least direct gap is only 0.71 eV in r²SCAN, whose gaps are usually too narrow, so the electronic permittivity and the figures that follow from it may be too large. In our tests r²SCAN's ε∞ was 7% above measurement in GaAs, but 29% in Cu₂O, whose band edge has d states.", "Of the 2.97 that the ions add to the mean permittivity, 1.26 comes from the vibration at 195 cm⁻¹ (kinetic energy 46% Se and 40% Zn), 0.78 from that at 198 cm⁻¹ (62% Zn and 36% Se) and 0.40 from that at 203 cm⁻¹ (57% Se and 39% Zn). The lowest vibration that adds 0.1 or more is at 76 cm⁻¹ (36% Cu, 36% In and 28% Se), and adds 0.11. The polar vibrations' mean frequency, weighted by what each adds and taken over inverse squares, is 178 cm⁻¹.", "The lowest optical vibration's kinetic energy is 36% Se, 32% Zn, 20% Cu and 13% In, and the highest one's 69% Se and 25% In."]}, "run_times": {"this_property": ["r²SCAN DFPT Γ-point phonons, permittivity and Born charges with their ground state (8 atoms, 200 k-points, 2,880-point non-uniform k-mesh for the field's response in a reduced basis): 23 min on 32 vCPUs (AMD EPYC)."]}}